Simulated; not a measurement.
{"formula": "Nb2NiRuSn2", "space_group": "I-42d", "property": "point defect", "of": {"defect": "Ga on Sn's site"}, "method": {"name": "HSE06 supercell at one k-point, with the atoms held where r²SCAN left them after a search in PBEsol, and corrected for its size", "program": "VASP 6.6.1, with our DFT code for the band gap and the permittivities, and pydefect 0.10.1 for the correction"}, "notes": ["Charges from +1 to −1 were calculated, in a supercell of 60 atoms whose images lie 11.4 Å apart. There, at one mean-value k-point, away from Γ, VASP relaxed eight defect structures with PBEsol, and then, with r²SCAN, the best at each charge that the defect held. A relaxation stops, often at its first step in the second functional, once it is predicted to gain under 4 meV more in the first or 8 meV in the second, and that gain is counted. One that runs out of steps may have up to 50 meV left. The size correction (after Kumagai and Oba) uses a static permittivity of 35 to 36 by axis.", "This method can miss carriers that trap themselves on low-spin Co in its oxides, so it may miss one on Ni and Ru here, and a shallow level may in truth be deep.", "Only the nearest neighbours are listed, so longer bonds may be left out.", "A shallow level's depth isn't the hybrid's own, since the model takes its mass and permittivity from the study in r²SCAN.", "The remaining notes are on the crystal's structure and ground state.", "In an intermetallic compound, boride, carbide or silicide of a transition metal, the gap in r²SCAN can be too wide as well as too narrow."], "caution": "Some of these results are doubtful; see the notes after them.", "values": {"host_band_gap_eV": 0.57, "stable_charges": [0, -1], "transition_levels": [{"charges": "0/-1", "above_valence_band_eV": 0.0, "below_conduction_band_eV": 0.57, "kind": "shallow acceptor"}]}, "structure": {"cell": {"a": 6.085, "c": 12.134}, "sites": [["Nb", "8d", 0.2532, 0.25, 0.125], ["Ni", "4a", 0, 0, 0], ["Ru", "4b", 0, 0, 0.5], ["Sn", "8d", 0.7626, 0.25, 0.125]], "relaxed_in": "r²SCAN", "starting_structure": "a calculated one from the Open Quantum Materials Database"}, "ground_state": {"method": "r²SCAN", "program": "our DFT code", "energy_above_hull_meV_per_atom": 0, "magnetic_order": "none"}, "notes_on_the_results": {"notes": ["VASP then ran HSE06 on two of the defect's structures and on the perfect cell, with the atoms held. Those are the states that were stable in r²SCAN or might become so, and the hybrid hasn't tested any other charge. The valence-band top is the perfect cell's highest level, moved by r²SCAN's step from its k-point to the true top, and the gap of 0.6 eV is HSE06's by our DFT code. These values leave out spin–orbit coupling, which hardly changes the ground state's gap.", "As the Fermi level rises through the gap, the defect's charge goes from 0 to −1. (0/−1) is shallow: no deeper state of its hole was found, and a hydrogen-like model with a calculated band mass of 0.48 free-electron masses binds it by under 0.01 eV. No positive state was found to be stable in the gap.", "Counting from the valence-band top, the study from r²SCAN's energies, in the same gap, has (0/−1) shallow, under 0.01 eV from the valence-band top by a hydrogen-like model.", "At a charge of −1, it has 2 Ni at 2.56 Å, 2 Ru at 2.62 Å and 6 Nb at 2.93 to 3.03 Å, where Sn had 2 Ni at 2.59 Å, 2 Ru at 2.68 Å and 6 Nb at 2.99 to 3.10 Å.", "In HSE06 some of the charge is in a band at a charge of 0, so that state is left out.", "These further numbers aren't settled. A state at a charge of 0 isn't counted, since some of the charge is in a band. If it is counted, then by HSE06's own states, at 0 and −1, (0/−1) lies 0.02 eV inside the valence band. The energy of so spread a hole depends on the cell. At its one k-point, the perfect crystal's highest filled level lies 0.24 eV below the valence-band top, and the hole gains up to 0.12 eV by exchange with itself."], "on_the_method": {"known_error": "Only two deep acceptors' levels were checked, which were 0.06 and 0.13 eV deeper than measured."}}, "run_times": {"this_property": ["Our DFT code, r²SCAN single point (12 atoms, 75 k-points): 10 s on 4 vCPUs (AMD EPYC).", "Our DFT code, HSE06 single point with band energies (12 atoms, 75 k-points, bands at 5 k-points): 2.4 min on 16 vCPUs (AMD EPYC).", "Our DFT code, r²SCAN single point with band energies (12 atoms, 75 k-points, bands at 4 k-points): 8 s on 4 vCPUs (AMD EPYC).", "Our DFT code, r²SCAN DFPT Γ-point phonons, permittivity and Born charges with their ground state (12 atoms, 200 k-points, further k-points of its own for the field's response): 2.6 min on 16 vCPUs (AMD EPYC).", "pydefect, finite-size charge corrections, 8 runs: 2 to 3 s each on 4 vCPUs (AMD EPYC), summing to 17 s.", "Its runs, timed or not, include those on the perfect crystal, and the semilocal search for the defect's structures."]}}